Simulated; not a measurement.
{"formula": "Ca3In2Si3O12", "space_group": "Ia-3d", "property": "point defect", "of": {"defect": "Li on Ca's site"}, "method": {"name": "HSE06 supercell at one k-point, with the atoms held where r²SCAN left them after a search in PBEsol, and corrected for its size", "program": "VASP 6.6.1, with our DFT code for the band gap and the permittivities, and pydefect 0.10.1 for the correction", "known_error": "Only two deep acceptors' levels were checked, which were 0.06 and 0.13 eV deeper than measured; it binds localised holes less deeply than our study in r²SCAN, by up to 2 eV in the widest gaps."}, "notes": ["Charges from +1 to −1 were calculated, in a supercell of 80 atoms whose images lie 10.7 Å apart. There, at one mean-value k-point, away from Γ, VASP relaxed twelve defect structures with PBEsol, and then, with r²SCAN, the best at each charge that the defect held. A relaxation stops, often at its first step in the second functional, once it is predicted to gain under 4 meV more in the first or 8 meV in the second, and that gain is counted. One that runs out of steps may have up to 50 meV left. The size correction (after Kumagai and Oba) uses a static permittivity of 9.6.", "Only the nearest neighbours are listed, so longer bonds may be left out.", "The remaining notes are on the crystal's structure and ground state.", "The gap in r²SCAN is typically 20 to 30% too narrow, by our tests."], "caution": "Some of these results are doubtful; see the notes after them.", "structure": {"cell": {"a": 12.331}, "sites": [["Ca", "24c", 0.125, 0, 0.25], ["In", "16a", 0, 0, 0], ["Si", "24d", 0.375, 0, 0.25], ["O", "96h", 0.0404, 0.0528, 0.6611]], "relaxed_in": "r²SCAN", "starting_structure": "a calculated one from the Materials Project"}, "values": {"host_band_gap_eV": 5.66, "stable_charges": [0, -1], "further_charges_may_be_stable": true, "transition_levels": [{"charges": "0/-1", "above_valence_band_eV": 1.04, "below_conduction_band_eV": 4.63}]}, "ground_state": {"method": "r²SCAN", "program": "our DFT code", "energy_above_hull_meV_per_atom": 0, "magnetic_order": "none"}, "notes_on_the_results": {"notes": ["VASP then ran HSE06 on two of the defect's structures and on the perfect cell, with the atoms held. Those are the states that were stable in r²SCAN or might become so, and the hybrid hasn't tested any other charge. The valence-band top is the perfect cell's highest level, moved by r²SCAN's step from its k-point to the true top, and the gap of 5.7 eV is HSE06's by our DFT code.", "As the Fermi level rises through the gap, the defect's charge goes from 0 to −1. (0/−1) lies 1.04 eV above the valence-band top and 4.63 eV below the conduction-band bottom. No positive state was found to be stable in the gap (but no starting structure put a second hole into the first one's distortion).", "Counting from the valence-band top, the study from r²SCAN's energies, in the same gap, has (0/−1) at 1.71 eV. That study's energy at a charge of 0 isn't plain r²SCAN's, whose self-interaction tends to spread a carrier. The trapped hole's energy is taken from its orbital, as calculated in the same structure without that carrier.", "At a charge of −1, it has 5 O at 2.09 to 2.53 Å, where Ca had 8 O at 2.41 to 2.52 Å (of which 3 O are now 2.71 to 3.07 Å away), and lies 0.5 Å off the site. At a charge of 0, with one unpaired electron and 65% of the atoms' spin on one O, it has 5 O at 2.01 to 2.54 Å, where Ca had 8 O at 2.41 to 2.52 Å (of which 3 O are now 2.93 to 3.15 Å away), and lies 0.7 Å off the site.", "With self-interaction taken out, the study in r²SCAN traps a hole 1.71 eV from the valence-band top, at a charge of 0. Methods can differ by half an eV or more on such a carrier, even on one structure.", "HSE06 often makes so wide a gap too narrow, by a few tenths of an eV or, in the widest, by over 2 eV, so levels may lie further from one edge or both than is given, and one just inside the true gap may be missed."]}, "run_times": {"this_property": ["Our DFT code, r²SCAN single point (80 atoms, 3×3×3 k-mesh): 11 s on 16 vCPUs (AMD EPYC).", "Our DFT code, HSE06 single point (80 atoms, 2×2×2 k-mesh): 2.9 min on 32 vCPUs (AMD EPYC).", "Our DFT code, r²SCAN single point with band energies (80 atoms, 3×3×3 k-mesh, bands at 4 k-points): 12 s on 16 vCPUs (AMD EPYC).", "Our DFT code, r²SCAN DFPT Γ-point phonons, permittivity and Born charges with their ground state (80 atoms, 3×3×3 k-mesh, further k-points of its own for the field's response): 5.4 min on 16 vCPUs (AMD EPYC).", "pydefect, finite-size charge corrections, 24 runs: 2 to 3 s each on 4 vCPUs (AMD EPYC), summing to 59 s.", "Its runs, timed or not, include those on the perfect crystal, and the semilocal search for the defect's structures."]}}